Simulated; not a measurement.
{"formula": "Cr2Ni6Ir", "space_group": "Fmmm", "property": "electric field gradients and quadrupole couplings", "method": {"name": "r²SCAN", "program": "our DFT code", "known_error": "These runs use our DFT code's usual PAW data, as the ground state did."}, "notes": ["The gradients are for atoms at rest. Vzz is the tensor's principal value of largest size. A coupling is the size of eQVzz/h, for the isotope's tabulated quadrupole moment Q (Stone, IAEA, INDC(NDS)-0833, 2021). A site's number counts its element's sites in the structure's order.", "Spin–orbit coupling is left out, which can move the gradients at and beside Ir. In our tests it moved some heavy elements' by next to nothing, and Bi's in Bi₂Se₃ by over half.", "The gradients are those of the magnetic state, whose order, uneven filling of the orbitals or slight distortion can give a site a gradient or an asymmetry that the structure's symmetry forbids. Where it makes a site's atoms differ, the largest is given. An NQR line leaves out the hyperfine field of that order, which would split it.", "The remaining notes are on the crystal's structure and ground state.", "r²SCAN puts the magnetic metals Cr, Fe and Co too low in energy beside many of their compounds, so one that has been made can seem unstable, most of all where that element is among its competing phases.", "r²SCAN can give a metal moments that are too large, or that the real one lacks, and can choose the wrong order."], "caution": "Some of these results are doubtful; see the notes after them.", "values": {"sites": {"Cr": {"Vzz_1e21_V_per_m2": 0.71, "asymmetry": 0.39, "isotope": "53Cr", "quadrupole_coupling_size_MHz": 2.57, "highest_NQR_line_MHz": 1.32}, "Ni1": {"Vzz_1e21_V_per_m2": -1.43, "asymmetry": 0.16, "isotope": "61Ni", "quadrupole_coupling_size_MHz": 5.59, "highest_NQR_line_MHz": 2.8}, "Ni2": {"Vzz_1e21_V_per_m2": 1.42, "asymmetry": 0.88, "isotope": "61Ni", "quadrupole_coupling_size_MHz": 5.57, "highest_NQR_line_MHz": 3.12}, "Ir": {"Vzz_1e21_V_per_m2": -9.45, "asymmetry": 0.0, "Vzz_axis": "along b", "isotope": "191Ir", "quadrupole_coupling_size_MHz": 186, "highest_NQR_line_MHz": 93.2}}}, "structure": {"cell": {"a": 3.616, "b": 10.531, "c": 10.796}, "sites": [["Cr", "8i", 0, 0, 0.3358], ["Ni", "8h", 0, 0.3298, 0], ["Ni", "16m", 0, 0.1688, 0.1682], ["Ir", "4a", 0, 0, 0]], "relaxed_in": "r²SCAN", "starting_structure": "a calculated one from the Alexandria database"}, "ground_state": {"method": "r²SCAN", "program": "our DFT code", "energy_above_hull_meV_per_atom": 71, "magnetic_order": "antiferromagnetic"}, "notes_on_the_results": {"notes": ["By Löwdin's projections in our DFT code, Ir's d orbitals hold 8.00 electrons, and dxy + dx²−y² − (dxz + dyz)/2 − dz² is −0.01, with z along the axis of Vzz. These counts move charge from anions to cations, so they compare only between sites with like neighbours, and to about 0.03 electron. A positive imbalance makes Vzz more positive, but uneven p orbitals, which aren't counted, often outweigh it.", "The gradient at Ir is less sure than the known error says.", "The gradient at Ni1 and Ni2 is less sure than the known error says. In our repeats of gradients over 0.3 × 10²¹ V/m² that passed our other checks, our DFT code's and VASP's sizes differed by over a quarter at 17 of 48 sites of Ni, against 4% of the sites of most other elements.", "At Cr, Ni1 and Ni2, a coarser mesh of k-points may change the gradient by up to a quarter, or by 0.04 × 10²¹ V/m² where it is small.", "Where the asymmetry is near 1, Vzz's sign and axis say little."]}, "run_times": {"this_property": ["Our DFT code, r²SCAN single point with electric field gradients (18 atoms, 900 k-points, spin-polarised): 82 s on 16 vCPUs (Intel Xeon).", "Our DFT code, r²SCAN single point with electric field gradients on a coarser k-mesh as a check (18 atoms, 450 k-points, spin-polarised): 90 s on 16 vCPUs (Intel Xeon).", "Our DFT code, r²SCAN single point (18 atoms, 640 k-points, spin-polarised): 2.6 min on 16 vCPUs (AMD EPYC).", "Together these used 88 vCPU-minutes."]}}